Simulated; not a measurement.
{"formula": "BaLaAgSe3", "space_group": "Cmcm", "property": "electric field gradients and quadrupole couplings", "method": {"name": "r²SCAN+rVV10", "program": "dft", "known_error": "In our tests on 74 crystals, 83 quadrupole couplings of various elements lay typically 10% from the measured ones, and within 25% four times in five, though small ones can be far off."}, "notes": ["The gradients are for atoms at rest. Vzz is the tensor's principal value of largest size. A coupling is the size of eQVzz/h, for the isotope's tabulated quadrupole moment Q (Stone, IAEA, INDC(NDS)-0833, 2021). A site's number counts its element's sites in the structure's order.", "The remaining notes are on the crystal's structure and ground state.", "r²SCAN+rVV10 puts Cu's and Ag's filled d levels too high, so such a compound's gap is typically 0.6 to 1.1 eV too narrow, and can close."], "caution": "Some of these results are doubtful; see the notes after them.", "structure": {"cell": {"a": 4.375, "b": 14.167, "c": 11.079}, "sites": [["Ag", "4c", 0, 0.4714, 0.25], ["Ba", "4c", 0, 0.7497, 0.25], ["La", "4a", 0, 0, 0], ["Se", "4c", 0, 0.0813, 0.25], ["Se", "8f", 0, 0.3591, 0.0605]], "relaxed_in": "r²SCAN+rVV10", "starting_structure": "a calculated one from the Alexandria database"}, "values": {"sites": {"Ag": {"Vzz_1e21_V_per_m2": -2.5, "asymmetry": 0.98}, "Ba": {"Vzz_1e21_V_per_m2": -3.17, "asymmetry": 0.2, "isotope": "137Ba", "quadrupole_coupling_size_MHz": 18.1, "highest_NQR_line_MHz": 9.11}, "La": {"Vzz_1e21_V_per_m2": 3.12, "asymmetry": 0.24, "Vzz_axis": "at 58° to its shortest bond (to Se)", "isotope": "139La", "quadrupole_coupling_size_MHz": 15.5, "highest_NQR_line_MHz": 3.31}, "Se1": {"Vzz_1e21_V_per_m2": -11.4, "asymmetry": 0.67}, "Se2": {"Vzz_1e21_V_per_m2": 12.5, "asymmetry": 0.0}}}, "ground_state": {"method": "r²SCAN+rVV10", "program": "dft", "energy_above_hull_meV_per_atom": 0, "magnetic_order": "none"}, "notes_on_the_results": {"notes": ["Where the asymmetry is near 1, Vzz's sign and axis say little."]}, "run_times": {"this_property": ["r²SCAN+rVV10 single point with electric field gradients (12 atoms, 108 k-points): 44 s on 4 vCPUs (AMD EPYC)."]}}